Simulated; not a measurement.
{"formula": "Ta", "space_group": "P4_2/mnm", "property": "surface energy and work function", "of": {"face": "(0 0 1)", "terminations": ["11 Ta, with 4 Ta at 1.33 Å beneath it as cut", "4 Ta, with 11 Ta at 1.33 Å beneath it as cut"]}, "method": {"name": "r²SCAN on a slab", "program": "dft", "known_error": "In our r²SCAN tests, work functions were 0.2 eV too low on average and up to 0.7 (37 faces of 16 crystals), and five elements' mean surface energies within 21% of measurement; compounds' are untested."}, "notes": ["The surface stress is rough: in our test on one face of a metal, it went from 0.8 to 1.9 N/m with the mesh and the thickness.", "The cut breaks 53.7 Ta–Ta (2.64 to 3.36 Å) bonds per nm², for the two new faces together.", "The slab's two sides differ, so its energy and stress are their means, and any pair of numbers is in the order of the terminations.", "The slab is bare and stoichiometric. A learned potential (PET-OMat) chose its cut and starting positions, from which r²SCAN relaxed it, with its middle held. A reconstruction may have been missed, and no other thickness was tried.", "The values leave out spin–orbit coupling."], "values": {"mean_surface_energy_J_per_m2": 2.91, "work_function_eV": [4.31, 3.72], "mean_tensile_surface_stress_averaged_over_directions_N_per_m": 3.1, "outer_atoms_move_out_from_slab_middle_A": [{"Ta": {"least": -0.35, "greatest": 0.01}}, {"Ta": -0.13}]}, "measured": ["Measured on Ta (Im-3m): mean surface energy 2.5 J/m² (at the melting point).", "Measured on Ta (phase not stated): mean surface energy 2.5 J/m² (at melting point).", "Measured on Ta (bcc, Im-3m): mean surface energy 2.8 J/m².", "Measured on Ta (Im-3m): work function 4.15 eV (single crystal, (001) face)."], "structure": {"cell": {"a": 10.214, "c": 5.301}, "sites": [["Ta", "2a", 0, 0, 0], ["Ta", "4f", 0.3949, 0.3949, 0], ["Ta", "8i", 0.0675, 0.7392, 0], ["Ta", "8i", 0.1282, 0.4654, 0], ["Ta", "8j", 0.181, 0.181, 0.2508]], "relaxed_in": "r²SCAN", "starting_structure": "a calculated one from the Materials Project", "slab": {"atoms": 60, "thickness_A": 10.6, "surface_cell": {"a": 10.21, "b": 10.21, "gamma": 90.0}}}, "ground_state": {"method": "r²SCAN", "program": "dft", "energy_above_hull_meV_per_atom": 0, "magnetic_order": "none"}, "notes_on_the_results": {"notes": ["Another cut of this face gives 2.76 J/m²."]}, "run_times": {"this_property": ["The learned potential PET-OMat, first guess at the structure, which DFT may not use (30 atoms): 11 s on 4 vCPUs (AMD EPYC).", "The learned potential PET-OMat, screening and relaxations of candidate slabs, 4 runs: from 43 s (at most 112 atoms, 1 face) to 2.2 min (at most 153 atoms, 3 faces) on 16 vCPUs, summing to 5.4 min.", "r²SCAN relaxation in a fixed cell, 4 runs (60 atoms, cell with vacuum): from 10 min (16 k-points, 7 steps) to 30 min (28 k-points, 6 steps) on 16 vCPUs, summing to 67 min.", "r²SCAN single point, 7 runs: from 53 s (30 atoms, 462 k-points) to 7.5 min (60 atoms, 66 k-points, cell with vacuum) on 16 vCPUs, summing to 23 min.", "Together these used 26 vCPU-hours.", "These runs were for 4 cuts of its faces together."]}}